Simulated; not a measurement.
{"formula": "YIrGe", "space_group": "Pnma", "property": "relaxed structure and formation energy", "method": {"name": "r²SCAN", "program": "dft", "known_error": "On alloys and other crystals with few anions or none in our tests, it missed measured formation enthalpies by 0.05 eV per atom and volumes by 1.5% on average. Its competing phases and elements may have used one too. Put on one zero, their energies agreed within 0.13 meV per atom in nine of ten, but about one magnetic run in fifty ended in another state."}, "notes": ["A learned potential took the relaxation's first steps, and DFT finished it. No distortion of lower symmetry was looked for, except any that an order of spins or orbitals brings, so the crystal may be unstable against one.", "The values with spin–orbit coupling rest on a further run, with no atom moved. All the others leave it out.", "The hull is built from a list of measured and predicted phases of these elements, in the same method. Most of those were relaxed by a learned potential and then loosely by DFT, which in a few left the potential's cell as it was.", "In our tests the cohesive energies of 22 transition metals missed by 0.4 eV per atom on average, and a compound carries its elements' errors in proportion.", "The states at the Fermi level are averaged over about 0.1 eV.", "The formation energy is relative to hcp Y (ferromagnetic in r²SCAN, unlike the real metal; the moments lower it by about 40 meV per atom), fcc Ir and diamond Ge."], "values": {"formation_energy_eV_per_atom": -1.017, "energy_above_hull_meV_per_atom": 0, "cohesive_energy_eV_per_atom": 6.06, "band_gap_eV": 0.0, "states_at_fermi_level_per_eV_per_atom": 0.32, "unenhanced_sommerfeld_coefficient_mJ_per_K2_per_mol_of_atoms": 0.76, "density_g_per_cm3": 10.49, "volume_Å3_per_atom": 18.67, "magnetic_order": "none", "formation_energy_with_spin_orbit_eV_per_atom": -1.009, "band_gap_with_spin_orbit_eV": 0.0, "states_at_fermi_level_with_spin_orbit_per_eV_per_atom": 0.32, "dimensions_of_bonding": 3, "is_polar": false, "nearest_neighbours_Å": {"Ir–Ge": 2.54, "Y–Ge": 2.96}, "neighbours": {"Y": "5 Ge (2 at 2.96 and 3 at 3.03 Å), 6 Ir at 3.03 to 3.29 Å and 4 Y (2 at 3.55 and 2 at 3.62 Å) [1 more Ge at 3.49 Å]", "Ir": "4 Ge (3 at 2.54 and 1 at 2.64 Å), 6 Y at 3.03 to 3.29 Å and 2 Ir at 3.22 Å", "Ge": "4 Ir (3 at 2.54 and 1 at 2.64 Å) and 5 Y (2 at 2.96 and 3 at 3.03 Å) [1 more Y at 3.49 Å]"}, "shortest_distances_of_other_pairs_Å": {"Ge–Ge": 3.93}, "lowest_mixture_of_other_formulas": [{"formula": "Y3Ir2Ge3", "space_group": "Cmcm", "share_of_atoms": 0.635, "formation_energy_eV_per_atom": -1.017, "structure_is_by_analogy": true}, {"formula": "Y4Ir7Ge6", "space_group": "Im-3m", "share_of_atoms": 0.27, "formation_energy_eV_per_atom": -0.942, "structure_is_by_analogy": true}, {"formula": "YIr2", "space_group": "Fd-3m", "share_of_atoms": 0.095, "formation_energy_eV_per_atom": -0.872, "structure_is_from": "the Materials Project"}], "energy_above_that_mixture_meV_per_atom": -34}, "structure": {"cell": {"a": 6.872, "b": 4.289, "c": 7.6}, "sites": [["Y", "4c", 0.0049, 0.25, 0.1919], ["Ir", "4c", 0.1597, 0.25, 0.5648], ["Ge", "4c", 0.2936, 0.25, 0.89]], "relaxed_in": "r²SCAN", "before_relaxation": {"source": "a calculated one from the Materials Project", "space_group": "Pnma", "cell": {"a": 6.876, "b": 4.29, "c": 7.597}, "sites": [["Y", "4c", 0.0047, 0.25, 0.1919], ["Ir", "4c", 0.1599, 0.25, 0.5654], ["Ge", "4c", 0.2937, 0.25, 0.8901]]}}, "notes_on_the_results": {"notes": ["Learned potentials relaxed some other structures of this formula and put them higher, and DFT didn't calculate them. The nearest is in space group I4_1md, and is estimated to lie about 110 meV per atom higher.", "The relaxed crystal is itself among the listed phases, one from the Materials Project, and the Materials Project or the COD lists a sample in its space group.", "No lower state came from starting with parallel spins."]}, "run_times": {"relaxation_and_ground_state": ["r²SCAN single point, 2 runs (12 atoms, spin-polarised): 3 s (144 k-points, light settings) and 3 s (54 k-points) on one H100 GPU.", "r²SCAN single point, 2 runs (12 atoms, 144 k-points, light settings): 23 s and 24 s (spin-polarised) on 4 vCPUs (Intel Xeon).", "r²SCAN single point (12 atoms, 400 k-points): 7 s on 16 vCPUs (AMD EPYC).", "r²SCAN relaxation (12 atoms, 168 k-points, 5 steps): 47 s on 4 vCPUs (Intel Xeon Platinum 8488C).", "r²SCAN single point with band energies (12 atoms, 224 k-points, bands at 198 k-points): 10 s on 16 vCPUs (AMD EPYC).", "r²SCAN single point with density of states (12 atoms, 108 k-points, 864-point k-mesh for the density of states): 27 s on 4 vCPUs (Intel Xeon 6975P-C).", "r²SCAN+SOC single point with density of states (12 atoms, 108 k-points, 864-point k-mesh for the density of states): 34 s on 16 vCPUs (AMD EPYC).", "Together these used 22 vCPU-minutes and 6 s of an H100."]}}